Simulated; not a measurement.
{"formula": "Mg2CoRuAs2", "space_group": "Ibam", "property": "relaxed structure and formation energy", "method": {"name": "r²SCAN", "program": "dft", "known_error": "On magnetic metals in our tests, it missed measured formation enthalpies by 0.08 eV per atom and volumes by 2% on average. Its competing phases and elements may have used any of our builds. Put on one zero, their energies agreed within 0.13 meV per atom in nine of ten, but about one magnetic run in fifty ended in another state."}, "notes": ["A learned potential took the relaxation's first steps, and DFT finished it. No distortion of lower symmetry was looked for, except any that an order of spins or orbitals brings, so the crystal may be unstable against one.", "The hull is built from a list of measured and predicted phases of these elements, in the same method. Most of those were relaxed by a learned potential and then loosely by DFT, which in a few left the potential's cell as it was.", "In our tests the cohesive energies of 22 transition metals missed by 0.4 eV per atom on average, and a compound carries its elements' errors in proportion.", "The states at the Fermi level are averaged over about 0.1 eV.", "Our list of phases has no other structure of this formula, so none was compared.", "r²SCAN puts the magnetic metals Cr, Fe and Co too low in energy beside many of their compounds, so one that has been made can seem unstable, most of all where that element is among its competing phases. In our tests, the formation energies of CoSb, Co₂P, Zr₂Co, HfCo₂, FeGe, FeSi and Cr₃Si lay about 0.1 to 0.2 eV per atom above measured ones, but those of Pt's alloys with Cr or Fe (CrPt₃, FePt, FePt₃ and Fe₃Pt) lay about as far below.", "r²SCAN can give a metal moments that are too large, or that the real one lacks, and can choose the wrong order."], "values": {"formation_energy_eV_per_atom": -0.401, "energy_above_hull_meV_per_atom": 115, "cohesive_energy_eV_per_atom": 3.77, "band_gap_eV": 0.0, "states_at_fermi_level_per_eV_per_atom": 0.54, "unenhanced_sommerfeld_coefficient_mJ_per_K2_per_mol_of_atoms": 1.27, "density_g_per_cm3": 6.14, "volume_Å3_per_atom": 16.15, "magnetic_order": "antiferromagnetic", "kind_of_order_is_decided_in_this_method": true, "net_moment_μB_per_formula_unit": 0.0, "dimensions_of_bonding": 3, "is_polar": false, "nearest_neighbours_Å": {"Co–As": 2.41, "Ru–As": 2.49, "Mg–As": 2.71}, "neighbours": {"Mg": "5 As at 2.71 to 2.94 Å, 2 Co at 2.74 Å and 2 Ru at 2.75 Å [1 more As at 3.26 Å]", "Co": "4 As at 2.41 Å, 4 Mg at 2.74 Å, 2 Ru at 2.82 Å and 2 Co at 2.88 Å [CoAs₄ tetrahedron, angles 106 to 113°]", "Ru": "4 As at 2.49 Å, 4 Mg at 2.75 Å, 2 Co at 2.82 Å and 2 Ru at 2.88 Å [RuAs₄ tetrahedron]", "As": "2 Co at 2.41 Å, 2 Ru at 2.49 Å and 5 Mg at 2.71 to 2.94 Å"}, "shortest_distances_of_other_pairs_Å": {"Mg–Mg": 3.59}, "lowest_mixture_of_other_formulas": [{"formula": "Mg3As2", "space_group": "Ia-3", "share_of_atoms": 0.556, "formation_energy_eV_per_atom": -0.794, "structure_is_from": "the Materials Project"}, {"formula": "RuAs2", "space_group": "Pnnm", "share_of_atoms": 0.167, "formation_energy_eV_per_atom": -0.451, "structure_is_from": "the Materials Project"}, {"formula": "Co", "share_of_atoms": 0.167}, {"formula": "Ru", "share_of_atoms": 0.111}], "energy_above_that_mixture_meV_per_atom": 115}, "structure": {"cell": {"a": 5.633, "b": 11.927, "c": 5.769}, "sites": [["Mg", "8j", 0.2485, 0.1568, 0], ["Co", "4a", 0, 0, 0.25], ["Ru", "4b", 0.5, 0, 0.25], ["As", "8j", 0.2369, 0.8835, 0]], "relaxed_in": "r²SCAN", "before_relaxation": {"source": "a calculated one from the Alexandria database", "space_group": "Ibam", "cell": {"a": 5.673, "b": 12.069, "c": 5.8}, "sites": [["Mg", "8j", 0.25, 0.1578, 0], ["Co", "4a", 0, 0, 0.25], ["Ru", "4b", 0.5, 0, 0.25], ["As", "8j", 0.2372, 0.8838, 0]]}}, "notes_on_the_results": {"notes": ["Through its 5 As, Mg shares edges with 8 Mg, 2 Co and 2 Ru, and corners with 4 Mg (Mg–As–Mg 161°), 6 Co and 6 Ru. Through its 4 As, Co shares edges with 4 Mg, 2 Co and 2 Ru, and corners with 12 Mg and 4 Ru. Through its 4 As, Ru shares edges with 4 Mg, 2 Co and 2 Ru, and corners with 12 Mg and 4 Co.", "The formation energy is relative to hcp Mg, ferromagnetic fcc Co (lower in r²SCAN than its usual form), hcp Ru and black As (not its usual form)."]}, "run_times": {"relaxation_and_ground_state": ["The learned potential PET-OMat, first guess at the structure, which DFT may not use (12 atoms): 11 s on 4 vCPUs (AMD EPYC).", "r²SCAN single point, 2 runs (12 atoms): 15 s (245 k-points, light settings) and 16 s (48 k-points, spin-polarised) on 4 vCPUs (AMD EPYC).", "r²SCAN single point, 11 runs (spin-polarised): from 10 s (12 atoms, 245 k-points, light settings) to 74 s (24 atoms, 288 k-points) on 16 vCPUs (AMD EPYC), summing to 5.6 min.", "r²SCAN relaxation, 2 runs (spin-polarised): 17 s (12 atoms, 200 k-points, 6 steps) and 2.1 min (24 atoms, 288 k-points, 5 steps) on 16 vCPUs (AMD EPYC).", "r²SCAN single point, 2 runs (24 atoms, 128 k-points, spin-polarised, light settings): 36 to 42 s each on 16 vCPUs (AMD EPYC).", "r²SCAN single point with band energies (24 atoms, 288 k-points, bands at 182 k-points, spin-polarised): 2.2 min on 16 vCPUs (AMD EPYC).", "Together these used 3.1 vCPU-hours."]}}